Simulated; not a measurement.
{"formula": "MnICl3", "space_group": "P2_1/c", "property": "plasma frequency and Fermi velocity", "method": {"name": "r²SCAN+U+rVV10 (U = 1.7 eV on Mn)", "program": "The DFT code and BoltzTraP2 26.3.1", "known_error": "In our tests on 28 metals, its plasma frequencies missed the measured ones by 13% in the median and were mostly too high, most of all in the magnets Fe and FeSn, at 1.7 and 2.6 times the measured."}, "notes": ["BoltzTraP2 interpolated the bands from 4081 irreducible k-points. The sums over the Fermi surface are at 300 K, without spin–orbit coupling. The plasma frequency is Drude's, unscreened. All electrons are taken to have one mean free path λ, which isn't calculated. Correlations that make electrons heavier are left out.", "These figures depend on the U, and this method can leave a real Mott insulator metallic.", "These are the figures of the magnetic order that is given, and can change much with that order.", "The remaining notes are on the crystal's structure and ground state.", "r²SCAN+U+rVV10 can choose the wrong magnetic order, or give one to a crystal that really has none."], "caution": "Some of these results are doubtful; see the notes after them.", "structure": {"cell": {"a": 10.352, "b": 6.024, "c": 9.507, "beta": 112.55}, "sites": [["Mn", "4e", 0.0626, 0.2445, 0.1084], ["I", "4e", 0.4332, 0.6826, 0.9292], ["Cl", "4e", 0.0602, 0.4438, 0.859], ["Cl", "4e", 0.1562, 0.5773, 0.542], ["Cl", "4e", 0.278, 0.1192, 0.7425]], "relaxed_in": "r²SCAN+U+rVV10 (U = 1.7 eV on Mn)", "starting_structure": "a calculated one from the Alexandria database"}, "values": {"plasma_frequency_eV": 0.66, "rms_fermi_velocity_1e5_m_per_s": 1.37, "resistivity_times_mean_free_path_1e-16_ohm_m2": 170, "lowest_plasma_frequency_eV": 0.37, "highest_plasma_frequency_eV": 0.9, "resistivity_times_mean_free_path_along_best_axis_1e-16_ohm_m2": 93.8, "resistivity_times_mean_free_path_along_worst_axis_1e-16_ohm_m2": 446}, "ground_state": {"method": "r²SCAN+U+rVV10", "program": "dft", "energy_above_hull_meV_per_atom": 94, "magnetic_order": "antiferromagnetic", "kind_of_order_is_decided_in_this_method": false}, "notes_on_the_results": {"notes": ["The plasma frequency is 0.90 eV at 2° from [101], 0.60 along b and 0.37 at 7° from [10−1], with a root mean square of 0.66. On their own k-mesh, these sums have 0.24 states per eV and atom at the Fermi level.", "The resistivity times λ is 93.8 × 10⁻¹⁶ Ω m² along [101], 209 along b and 446 at 7° from [10−1], with a harmonic mean of 170.", "In this method it has few carriers, whose number rests on a slight overlap of the bands, so these figures are only rough.", "The remaining notes are on the crystal's structure and ground state.", "The crystal's relaxation moved far from the starting structure.", "The magnetic order is undecided, since the lowest states are too close to rank with confidence.", "The crystal comes out as a metal with its U, which suits insulators: a U favours moments, and an order of charges or orbitals that would open a gap can be missed.", "Spin–orbit coupling takes the ground state's density of states at the Fermi level from 0.28 to 0.37 per eV per atom."]}, "run_times": {"this_property": ["r²SCAN+U+rVV10 single point with band energies, 22 runs (20 atoms, 168 k-points, spin-polarised): from 2.1 min (bands at 320 k-points) to 4.8 min (bands at 409 k-points) on 16 vCPUs (Intel Xeon), summing to 71 min.", "BoltzTraP2, band interpolation and Boltzmann transport, 4 runs (20 atoms, 12 bands): from 2 s (74 irreducible k-points) to 10 s (1,431 irreducible k-points) on 4 vCPUs, summing to 17 s.", "BoltzTraP2, band interpolation and Boltzmann transport (20 atoms, 12 bands, 4,081 irreducible k-points): 32 s on 32 vCPUs (AMD EPYC).", "Together these used 19 vCPU-hours."]}}